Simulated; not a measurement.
{"formula": "BaRh2(SeO3)4", "space_group": "P2/c", "property": "refractive index and optical absorption", "method": {"name": "r²SCAN by independent particles, moved to HSE06's gap, without excitons, local fields, phonons or spin–orbit coupling", "program": "dft", "known_error": "In our tests on 54 crystals with direct gaps over 1.2 eV, it missed the refractive index measured below the gap by 3% on average, while Abbe numbers were about a quarter too high, and absorption near the edge was often only half the measured."}, "notes": ["If this gap lies between the filled and the empty d levels of Rh, excitations within that shell can absorb light far below it.", "The onsets share the error of HSE06's gap. In our tests on 13 compounds of Ru, Rh or Os without moments, to which it gave under 2.3 eV, HSE06's gap was always wider than the measured one, by 0.35 eV on average.", "The remaining notes are on the crystal's structure and ground state.", "In our tests on compounds of Rh, Ir, Pd, Pt or Au with oxygen or a halogen, the gap in r²SCAN was typically 30 to 50% narrower than HSE06's, which may itself be too wide."], "structure": {"cell": {"a": 9.979, "b": 5.252, "c": 13.927, "beta": 130.86}, "sites": [["Ba", "2e", 0, 0.4181, 0.25], ["Rh", "2a", 0, 0, 0], ["Rh", "2b", 0.5, 0.5, 0], ["Se", "4g", 0.2493, 0.496, 0.0924], ["Se", "4g", 0.3537, 0.0139, 0.8215], ["O", "4g", 0.081, 0.3161, 0.9624], ["O", "4g", 0.1463, 0.0818, 0.187], ["O", "4g", 0.1886, 0.2109, 0.5208], ["O", "4g", 0.2939, 0.2922, 0.8497], ["O", "4g", 0.3508, 0.1816, 0.4188], ["O", "4g", 0.4301, 0.4403, 0.1072]], "relaxed_in": "r²SCAN", "starting_structure": "a guess, made by putting other elements into another crystal's structure, and relaxing or resizing it with learned potentials"}, "values": {"refractive_index_at_long_wavelengths": 2.07, "electronic_permittivity": 4.29, "refractive_index_at_589_nm": 2.14, "refractive_index_at_589_nm_by_polarisation": {"at 16° from c": 2.09, "at 57° from a": 2.14, "along b": 2.19}, "birefringence_at_long_wavelengths": 0.104, "birefringence_at_589_nm": 0.109, "abbe_number": 19, "onset_of_direct_absorption_at_1_per_μm_eV": 3.58, "onset_above_band_gap_eV": 0.18, "onset_of_direct_absorption_at_10_per_μm_eV": 3.8, "direct_absorption_at_589_nm_per_μm": 0, "efficiency_of_an_ideal_solar_cell_0.5_μm_thick_by_direct_absorption_percent": 1.0}, "ground_state": {"method": "r²SCAN", "program": "dft", "energy_above_hull_meV_per_atom": 0, "magnetic_order": "none"}, "notes_on_the_results": {"notes": ["Every transition is moved up by 1.45 eV, which makes the least direct gap 3.40 eV, as in HSE06. That is also its band gap.", "The transition across r²SCAN's least direct gap, at Γ, is forbidden or nearly so: its Kane energy 2|p|²/m is under 0.01 eV. The first transition at that point whose mean Kane energy is 1 eV or more lies 2.36 eV higher.", "The polarisations' onsets lie close together: their spread, from where one reaches 1 per μm to where all do, is 0.07 eV.", "Up to 10 eV, the mean ε₂, smoothed by 0.1 eV, has peaks of 2.1 at 4.1 eV and 5.9 at 6.6 eV."]}, "run_times": {"this_property": ["HSE06 single point with band energies (38 atoms, 30 k-points, bands at 10 k-points): 53 s on 32 vCPUs (AMD EPYC).", "r²SCAN single point with independent-particle optics (38 atoms, 36 k-points, 18-point k-mesh for the optics, 327 bands, k·p interpolation between the k-points): 43 s on 16 vCPUs (AMD EPYC).", "r²SCAN single point with independent-particle optics (38 atoms, 36 k-points, 1 k-point for the optics, 85 empty bands): 26 s on 16 vCPUs (AMD EPYC).", "Together these used 47 vCPU-minutes."]}}